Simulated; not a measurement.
{"formula": "RbKCdPb", "space_group": "Ama2", "property": "Bader charges", "method": {"name": "r²SCAN, with Bader's analysis of the density", "program": "our DFT code", "known_error": "In our tests on over 100 crystals, our DFT code's and VASP's mean charges of an element differed by 0.01 e in the median, and by about 0.3 e at most, in perchlorates, where our DFT code's match a calculation with all the electrons."}, "notes": ["A Bader charge is not an oxidation state: in a salt it's usually smaller, and in an alloy it also counts how the atoms share the space.", "Our own script averages the atoms' charges, and gives any maximum of the density on a bond between two like atoms of a non-metal or metalloid to those atoms.", "The values leave out spin–orbit coupling.", "The remaining notes are on the crystal's structure and ground state.", "Without spin–orbit coupling, the gap in r²SCAN of a compound of Pb, Bi or Po can be far wider than the real one, as it is in PbTe and Bi₂Te₃."], "values": {"mean_charges_e": {"Rb": 0.69, "K": 0.73, "Cd": -0.28, "Pb": -1.14}, "mean_basin_volumes_Å3": {"Rb": 34.1, "K": 27.8, "Cd": 42.0, "Pb": 60.1}}, "structure": {"cell": {"a": 6.658, "b": 8.728, "c": 11.29}, "sites": [["Rb", "4b", 0.25, 0.1485, 0], ["K", "4b", 0.25, 0.1447, 0.3443], ["Cd", "4a", 0, 0, 0.6769], ["Pb", "4b", 0.25, 0.2654, 0.6691]], "relaxed_in": "r²SCAN", "starting_structure": "a calculated one, made by putting other elements into a structure from the Materials Project or the Crystallography Open Database and relaxing it with the learned potential PET-OMat"}, "ground_state": {"method": "r²SCAN", "program": "our DFT code", "energy_above_hull_meV_per_atom": 3, "magnetic_order": "none"}, "run_times": {"this_property": ["Our DFT code, r²SCAN single point with Bader charges (8 atoms, 144 k-points): 45 s on 4 vCPUs (Intel Xeon)."]}}